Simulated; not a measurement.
{"formula": "Ba3SrTc2N6", "space_group": "P-3m1", "property": "spin–orbit splittings at the band edges", "method": {"name": "r²SCAN with spin–orbit coupling", "program": "dft", "known_error": "In our tests on 11 semiconductors with no atom heavier than tellurium, r²SCAN's split-off energies were typically 5% under the measured ones (in Carrier and Wei, arXiv:cond-mat/0403409), while its gaps are usually too narrow, and its spin splittings have had only one test against measurement (Sakano et al., arXiv:1205.3005)."}, "notes": ["The bands, and so the gap, were made self-consistent with spin–orbit coupling, with no atom moved.", "The crystal has an inversion, which with time reversal keeps every level twofold, so no band's spins are split.", "The remaining notes are on the crystal's structure and ground state.", "The gap in r²SCAN is typically 20 to 30% too narrow, by our tests."], "structure": {"cell": {"a": 6.348, "c": 7.376}, "sites": [["Ba", "1a", 0, 0, 0], ["Ba", "2d", "1/3", "2/3", 0.2789], ["Sr", "1b", 0, 0, 0.5], ["Tc", "2d", "1/3", "2/3", 0.7628], ["N", "6i", 0.174, 0.826, 0.7304]], "relaxed_in": "r²SCAN", "starting_structure": "a calculated one from the Alexandria database"}, "values": {"r²SCAN_gap_without_the_coupling_eV": 1.7, "r²SCAN_gap_with_the_coupling_eV": 1.67, "valence_top_at": "A", "conduction_bottom_at": "A", "valence_spin_splitting_meV": 0, "valence_spin_splitting_coefficient_α_eV_Å": 0, "conduction_spin_splitting_meV": 0, "conduction_spin_splitting_coefficient_α_eV_Å": 0}, "ground_state": {"method": "r²SCAN", "program": "dft", "energy_above_hull_meV_per_atom": 8, "magnetic_order": "none"}, "notes_on_the_results": {"notes": ["Without the coupling, neither edge is a threefold level that lies clear of the other bands, so no split-off energy is given."]}, "run_times": {"this_property": ["r²SCAN+SOC single point with band energies (12 atoms, 36 k-points, with a search for the band edges over many further k-points): 10 s on 16 vCPUs (Intel Xeon)."]}}